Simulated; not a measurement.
{"material": "amorphous SiO₂/largely crystalline HfO₂ with an oxide layer of 75% Sr and 25% Pr", "family": "dipole layers between amorphous silica and largely crystalline hafnia", "design": {"dopant": "Sr", "codopant": "Pr", "share": 25}, "added_cations_1e14_per_cm2": {"Pr": 1.81, "Sr": 5.44}, "method": "Learned potentials made this structure. NEP89 quenched the two films, and PET-MAD relaxed them, and then, with every mass set to 25 u, melted the middle of the stack at 5000 K, held it at 3200 K for 4.5 ps, cooled it to 1400 K in 9 ps and then to 100 K, and relaxed it. r²SCAN in our DFT code at 500 eV (PAW, Γ point, dipole correction) then relaxed it for up to 12 steps, towards 0.12 eV/Å. Atoms tagged 0 stayed where the potentials put them, and those tagged 2 moved as one body. The undoped stacks' and crystalline oxides' values were calculated beforehand in our DFT code, with the same PAW files. A threshold shift is the vacuum step of a blank, which is the same stack with a layer of HfO₂, less this stack's. The learned potential is poor for open 4f shells, so it melted La in place of Pr, and only the DFT relaxation tells the two apart. There Pr is trivalent, with its 4f electrons held in the core, so their levels are left out of the gap.", "check_against_measurements": "This method missed its check: for six elements, differences between mean shifts were 0.32 V off, where 0.25 was allowed and predicting no change gives 0.44. That supports a large change's direction, and not its size. The other quantities are unchecked. No measured shift was compared for Pr. Measured with Sr alone, in other stacks: the most negative of five caps of unknown dose (Kirsch et al., Applied Physics Letters, 2008), whose shifts were 0.25 to 0.6 V in size (Sivasubramani et al., VLSI Symposium 2007).", "limits": "There is no silicon channel, gate metal or fixed charge, and the layer was put at the interface by hand. The potentials have no explicit long-range electrostatics. PET-MAD's energies favour large dipoles more than r²SCAN's do, so it probably exaggerates differences between layers. The slab's free faces can set its gap. The melt's height is fixed by an assumed volume for each oxide, which the added thickness mostly repeats.", "note": "This is one small glass. Its step scatters from glass to glass by 0.6 to 1.2 V, depending on the layer, so only the mean of many is a prediction. A state's shares are as our DFT code divides it among the atoms, and another division would give other shares.", "caution": "Some of these results are doubtful; see the notes after them.", "zero_of_the_shifts": "The blank only adds HfO₂ to HfO₂, which should shift nothing, yet its vacuum step lies 0.26 ± 0.05 V from that of the stack with no layer, for an unknown cause. So the zero of these shifts is unsure by about that much, and those from the blank were mostly more negative than the measured ones.", "threshold_shift_of_all_cells_V": {"mean": -0.888, "standard_error": 0.077, "cells": 127, "mean_from_the_stack_with_no_layer": -0.621}, "r2SCAN": {"vacuum_step_hafnia_less_silica_eV": -1.113, "slab_gap_eV": 4.097, "highest_filled_state_shares": {"O": 0.96, "Si": 0.0, "Hf": 0.04, "Sr": 0.0, "Pr": 0.0}, "lowest_empty_state_shares": {"O": 0.46, "Si": 0.0, "Hf": 0.47, "Sr": 0.05, "Pr": 0.01}, "threshold_shift_V": -0.831, "largest_force_left_eV_per_angstrom": 0.072, "dopants": {"Pr": {"effective_coordination_number": 5.27, "oxygen_bond_angstrom": 2.43, "share_of_its_oxygens_on_Si": 0.5, "share_of_its_oxygens_on_Hf": 0.6}, "Sr": {"effective_coordination_number": 5.02, "oxygen_bond_angstrom": 2.514, "share_of_its_oxygens_on_Si": 0.7, "share_of_its_oxygens_on_Hf": 0.41}}, "Si_O_Si_bridges": 40, "oxygens_on_one_Si": 16, "O_O_bonds": 0}, "structure_from_the_learned_potentials": {"cell_angstrom": [10.5, 10.5, 29.0], "elements": "O O O O O Si Si O Si Si Si Si O O O O O O Si O O O Si O Si Si O Si Si O O O O O O Si O O O O Si O O O O Si Si Si O O O Si Si Si O O O O O O O Si O O O Si O O Si Si O O Hf Hf O Hf Hf O Hf O O O O O Hf O O O O Hf O O Hf Hf Hf Hf Hf O Hf O O Hf Hf O O O O O O O O Hf O O Hf O Hf O O O O O Hf O O Hf O O O O O Hf O O O O Hf O Hf O O O Hf O Sr O O O Sr O O O Sr Sr O O O Sr Pr Pr Sr", "tags": "11100010101011010011110001001100010111001110101101010011110111000111000021212112221112111112212111112221211122222222222121111112212221112112122211111111111111111", "positions_angstrom": [[7.216, 0.658, 9.466], [0.859, 8.018, 9.286], [5.904, 1.05, 11.747], [3.056, 2.138, 5.168], [9.836, 2.84, 7.461], [6.588, 8.017, 8.417], [2.942, 8.053, 12.261], [6.633, 6.939, 7.213], [2.221, 8.838, 9.547], [5.746, 5.693, 6.725], [8.112, 3.929, 12.002], [9.728, 3.36, 5.906], [9.414, 10.114, 10.405], [4.266, 4.271, 12.5], [7.892, 8.933, 8.263], [4.386, 5.156, 15.06], [4.562, 0.267, 6.335], [6.863, 2.815, 7.401], [7.882, 6.624, 10.834], [7.238, 3.617, 13.386], [7.352, 5.126, 11.15], [6.676, 7.289, 9.892], [1.737, 2.535, 6.001], [1.404, 1.349, 7.078], [3.181, 6.99, 6.581], [0.407, 6.507, 9.743], [0.522, 5.616, 8.41], [4.098, 9.515, 7.202], [1.011, 8.277, 14.361], [4.688, 8.455, 15.178], [2.936, 9.624, 8.353], [5.341, 8.984, 8.091], [10.031, 4.957, 6.031], [6.919, 2.57, 15.843], [1.696, 6.51, 6.18], [0.366, 0.433, 10.771], [1.717, 10.08, 10.524], [5.938, 6.405, 13.367], [3.284, 7.019, 8.215], [5.412, 4.876, 8.086], [4.949, 9.48, 13.937], [0.455, 1.622, 9.622], [8.022, 7.466, 12.251], [1.871, 3.975, 6.77], [9.597, 4.265, 12.34], [6.883, 3.196, 5.806], [4.55, 5.511, 13.486], [8.026, 3.083, 14.713], [3.531, 8.483, 6.079], [8.972, 1.826, 14.358], [0.426, 2.668, 5.046], [7.056, 7.546, 13.568], [5.512, 3.273, 8.201], [0.095, 1.511, 8.033], [9.314, 6.655, 10.124], [1.409, 8.243, 12.75], [3.164, 8.03, 10.65], [4.564, 0.427, 14.541], [6.562, 4.777, 5.676], [3.903, 9.27, 12.716], [7.914, 2.567, 11.077], [8.479, 10.237, 9.025], [9.449, 0.382, 7.935], [4.343, 6.039, 6.001], [8.344, 2.953, 5.198], [6.61, 1.752, 10.517], [5.561, 2.78, 9.734], [6.456, 9.106, 13.408], [0.892, 5.282, 6.871], [4.426, 1.811, 5.959], [4.299, 2.592, 7.382], [5.72, 2.302, 5.111], [7.313, 1.819, 23.524], [1.551, 0.299, 18.809], [2.06, 0.676, 23.944], [0.024, 7.985, 19.838], [3.812, 1.826, 23.524], [7.194, 0.389, 18.946], [7.328, 8.851, 19.628], [2.057, 5.929, 23.952], [0.31, 3.079, 21.945], [9.06, 8.369, 23.893], [8.666, 7.108, 19.75], [5.806, 7.176, 19.556], [5.147, 0.783, 19.019], [5.565, 0.675, 23.947], [5.496, 4.606, 20.337], [7.417, 8.497, 17.654], [3.605, 4.386, 17.78], [7.842, 1.497, 17.403], [2.172, 0.664, 16.937], [0.308, 5.604, 22.137], [3.808, 7.079, 23.522], [8.969, 8.536, 16.392], [9.061, 9.737, 22.415], [3.895, 3.578, 19.563], [7.205, 5.6, 19.817], [2.395, 2.512, 14.585], [9.151, 4.911, 17.174], [1.363, 5.864, 10.85], [9.058, 5.927, 23.954], [0.309, 1.822, 23.525], [5.562, 9.74, 22.419], [3.28, 1.57, 19.346], [5.56, 5.931, 23.951], [1.188, 6.801, 14.93], [8.97, 2.948, 17.956], [0.293, 1.592, 19.365], [7.313, 0.354, 22.126], [5.56, 3.118, 23.899], [9.061, 3.114, 23.907], [2.059, 9.743, 22.415], [2.057, 8.37, 23.887], [0.309, 8.33, 21.934], [7.311, 7.076, 23.524], [0.309, 0.357, 22.129], [9.06, 4.486, 22.432], [7.32, 3.077, 21.945], [5.556, 8.372, 23.893], [1.964, 7.041, 19.661], [3.811, 8.331, 21.935], [8.96, 4.276, 15.332], [0.158, 3.5, 19.701], [2.031, 4.134, 20.271], [5.366, 9.598, 20.24], [3.57, 9.785, 16.313], [5.591, 2.625, 18.598], [7.315, 8.326, 21.937], [3.809, 5.604, 22.138], [2.294, 9.565, 20.252], [3.814, 0.357, 22.131], [5.56, 4.492, 22.429], [2.062, 3.117, 23.899], [10.06, 9.005, 14.602], [9.156, 9.494, 20.33], [8.988, 0.125, 16.591], [0.308, 7.078, 23.521], [8.976, 4.49, 20.293], [3.698, 8.008, 19.86], [9.059, 0.671, 23.945], [0.412, 9.134, 18.27], [7.312, 5.603, 22.138], [2.057, 4.49, 22.428], [3.812, 3.079, 21.942], [3.762, 1.818, 12.536], [0.279, 0.847, 12.312], [4.998, 0.432, 17.125], [7.316, 5.304, 17.876], [5.738, 6.851, 16.756], [2.021, 9.396, 15.01], [9.793, 6.862, 17.078], [3.649, 8.446, 17.84], [8.286, 0.23, 12.674], [1.086, 5.071, 13.128], [7.698, 7.523, 15.048], [3.447, 6.623, 12.85], [0.433, 4.597, 18.045], [3.761, 5.685, 10.1], [4.265, 2.934, 16.065], [0.655, 1.046, 14.883], [1.918, 6.247, 17.216]]}, "structure_after_r2SCAN": {"cell_angstrom": [10.5, 10.5, 29.0], "elements": "O O O O O Si Si O Si Si Si Si O O O O O O Si O O O Si O Si Si O Si Si O O O O O O Si O O O O Si O O O O Si Si Si O O O Si Si Si O O O O O O O Si O O O Si O O Si Si O O Hf Hf O Hf Hf O Hf O O O O O Hf O O O O Hf O O Hf Hf Hf Hf Hf O Hf O O Hf Hf O O O O O O O O Hf O O Hf O Hf O O O O O Hf O O Hf O O O O O Hf O O O O Hf O Hf O O O Hf O Sr O O O Sr O O O Sr Sr O O O Sr Pr Pr Sr", "tags": "11100010101011010011110001001100010111001110101101010011110111000111000021212112221112111112212111112221211122222222222121111112212221112112122211111111111111111", "positions_angstrom": [[7.17, 0.672, 9.414], [0.804, 8.04, 9.203], [5.9, 1.074, 11.73], [3.056, 2.138, 5.168], [9.836, 2.84, 7.461], [6.588, 8.017, 8.417], [2.724, 8.124, 12.224], [6.633, 6.939, 7.213], [2.159, 8.85, 9.512], [5.746, 5.693, 6.725], [8.042, 3.96, 11.921], [9.728, 3.36, 5.906], [9.354, 10.143, 10.396], [4.141, 4.47, 12.348], [7.892, 8.933, 8.263], [4.269, 5.281, 14.958], [4.562, 0.267, 6.335], [6.863, 2.815, 7.401], [7.842, 6.691, 10.834], [7.007, 3.706, 13.195], [7.341, 5.179, 11.068], [6.638, 7.345, 9.901], [1.737, 2.535, 6.001], [1.404, 1.349, 7.078], [3.181, 6.99, 6.581], [0.353, 6.546, 9.717], [0.522, 5.616, 8.41], [4.098, 9.515, 7.202], [0.641, 8.516, 14.197], [4.334, 8.665, 15.096], [2.936, 9.624, 8.353], [5.341, 8.984, 8.091], [10.031, 4.957, 6.031], [6.515, 2.704, 15.649], [1.696, 6.51, 6.18], [0.299, 0.455, 10.741], [1.633, 10.086, 10.481], [5.749, 6.559, 13.224], [3.284, 7.019, 8.215], [5.412, 4.876, 8.086], [4.734, 9.612, 13.832], [0.431, 1.656, 9.617], [7.922, 7.55, 12.249], [1.871, 3.975, 6.77], [9.509, 4.26, 12.37], [6.883, 3.196, 5.806], [4.389, 5.659, 13.397], [7.692, 3.211, 14.585], [3.531, 8.483, 6.079], [8.688, 1.985, 14.277], [0.426, 2.668, 5.046], [6.901, 7.638, 13.536], [5.512, 3.273, 8.201], [0.095, 1.511, 8.033], [9.272, 6.736, 10.116], [1.154, 8.308, 12.624], [3.038, 8.013, 10.629], [4.341, 0.585, 14.348], [6.562, 4.777, 5.676], [3.718, 9.339, 12.602], [7.897, 2.607, 10.981], [8.445, 10.254, 9.004], [9.449, 0.382, 7.935], [4.343, 6.039, 6.001], [8.344, 2.953, 5.198], [6.594, 1.759, 10.488], [5.514, 2.778, 9.73], [6.265, 9.188, 13.403], [0.892, 5.282, 6.871], [4.426, 1.811, 5.959], [4.299, 2.592, 7.382], [5.72, 2.302, 5.111], [6.583, 2.046, 23.3], [0.959, 0.491, 18.536], [1.33, 0.902, 23.72], [-0.707, 8.153, 19.557], [3.082, 2.052, 23.3], [6.549, 0.589, 18.743], [6.652, 9.043, 19.429], [1.327, 6.156, 23.728], [-0.42, 3.306, 21.721], [8.33, 8.595, 23.669], [7.917, 7.306, 19.67], [5.147, 7.417, 19.258], [4.541, 1.051, 18.837], [4.835, 0.902, 23.723], [4.747, 4.881, 20.134], [7.005, 8.73, 17.474], [2.963, 4.59, 17.609], [7.346, 1.642, 17.25], [1.634, 0.869, 16.681], [-0.423, 5.831, 21.913], [3.078, 7.306, 23.298], [8.69, 8.785, 16.398], [8.33, 9.963, 22.191], [3.174, 3.786, 19.398], [6.513, 5.783, 19.626], [2.184, 2.842, 14.377], [8.587, 5.103, 17.081], [1.285, 5.91, 10.844], [8.328, 6.154, 23.73], [-0.421, 2.048, 23.301], [4.831, 9.967, 22.195], [2.632, 1.767, 19.115], [4.83, 6.158, 23.727], [0.756, 7.087, 14.902], [8.336, 3.161, 17.891], [-0.33, 1.718, 19.138], [6.582, 0.58, 21.902], [4.829, 3.344, 23.675], [8.331, 3.34, 23.683], [1.329, 9.969, 22.191], [1.327, 8.597, 23.663], [-0.421, 8.557, 21.71], [6.58, 7.303, 23.3], [-0.421, 0.584, 21.905], [8.33, 4.713, 22.208], [6.589, 3.303, 21.722], [4.826, 8.598, 23.669], [1.304, 7.3, 19.453], [3.081, 8.558, 21.711], [8.517, 4.458, 15.248], [-0.548, 3.62, 19.509], [1.312, 4.341, 20.068], [4.668, 9.831, 20.029], [3.131, 10.05, 16.081], [4.942, 2.902, 18.488], [6.585, 8.552, 21.713], [3.079, 5.83, 21.914], [1.58, 9.797, 20.028], [3.083, 0.584, 21.907], [4.83, 4.718, 22.205], [1.332, 3.343, 23.675], [9.683, 9.232, 14.444], [8.49, 9.694, 20.073], [8.526, 0.334, 16.468], [-0.422, 7.305, 23.297], [8.293, 4.704, 20.064], [3.028, 8.275, 19.649], [8.329, 0.897, 23.721], [-0.273, 9.346, 17.963], [6.582, 5.83, 21.914], [1.327, 4.716, 22.204], [3.082, 3.306, 21.718], [3.77, 2.036, 12.446], [0.193, 0.906, 12.266], [4.438, 0.805, 16.921], [6.713, 5.463, 17.703], [5.317, 7.07, 16.6], [1.664, 9.691, 14.708], [9.32, 7.054, 17.342], [3.019, 8.828, 17.663], [8.184, 0.189, 12.701], [0.962, 5.21, 13.137], [7.496, 7.565, 15.025], [3.194, 6.744, 12.94], [-0.127, 4.641, 17.834], [3.673, 5.685, 10.085], [3.922, 3.198, 16.016], [0.434, 1.375, 14.623], [1.334, 6.393, 17.159]]}, "notes_on_the_results": {"known_limit": "Where our DFT code holds a lanthanide's 4f shell in the core, it uses pslibrary's PAW files with an added f projector. That projector was set by agreement with VASP, so a repeat in VASP isn't wholly independent. "}, "run_times": ["melt and quench of 2 cells with the learned potential PET-MAD, 64 runs (161 atoms): 2,069 to 5,123 s each on 4 vCPUs (AMD EPYC, Intel Xeon).", "r²SCAN relaxation in our DFT code, 127 runs (161 atoms): 134 to 1,292 s each on 16 vCPUs (AMD EPYC, Intel Xeon).", "HSE06 single point in our DFT code, 4 runs (161 atoms): 418 to 782 s each on 16 vCPUs (AMD EPYC, Intel Xeon)."]}